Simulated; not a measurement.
{"conductor": "TiN (rock salt)", "space_group": "Fm-3m (225)", "shape": "a free-standing wire along [111]", "atoms_in_the_bare_cut's_repeat": "Ti7N7", "nominal_diameter_nm_at_r²SCAN's_lattice": 0.48, "series": ["The wires of TiN (rock salt) along [111]"], "about": "The ballistic conductance counts the channels that are open along the current, with the atoms at rest. It's the most that this perfect periodic structure could pass, with ideal contacts, and isn't a resistivity: a real line conducts far less once it's longer than a mean free path, and roughness can scatter its surface's states most.", "method": "Plane-wave PAW DFT in VASP, in r²SCAN, PBEsol and RPBE, at 450 eV, with the datasets N and Ti_pv, about 11 Å of vacuum and no dipole correction. The structure is r²SCAN's, and in PBEsol and RPBE it's scaled evenly to that method's own bulk volume, without being relaxed again. The self-consistent run, which gives the work function, has a Gaussian smearing of 0.06 eV, and k-points that span 150 Å or more. In its fixed potential we took the bands and their slopes at 27 k-points in r²SCAN, on a mesh that is 3 times as fine near the Fermi level. Our own script then continued each level linearly across its cell of that mesh, found the chemical potential at 300 K, and averaged the number of open channels over the electrons' energies. The bulk's values are calculated likewise, along the same direction. The nominal diameter and cross-section are those of a cylinder that holds the conductor's atoms at the bulk's mean volume for an atom. The excess energy is at 0 K, over as much of the bulk crystal as its atoms make. 1 fΩ m² is 10⁻¹⁵ Ω m², and one quantum is 77.5 µS.", "structure_found_by": "Of the round cuts of about this diameter through the crystal, we took the one that breaks the fewest bonds for its girth and keeps near the formula, by a count of bonds and not by DFT. It keeps r²SCAN's bulk lattice along its axis, in the shortest repeat. PBEsol relaxed all its atoms, both as cut and from a shaken start with no symmetry. The shaken one ended no lower, to within 6 meV, so r²SCAN then relaxed the other. Longer repeats and other packings weren't searched, so it needn't be the lowest form, and a real wire might reconstruct or break up. r²SCAN's relaxation has 0.1 eV of smearing, and k-points that span 40 Å or more. With those it also tried a start with parallel moments and one with mixed signs. Moments lowered it, but were all under 0.1 μB once it had relaxed again. r²SCAN's final run at that structure had no spin and a conductance along [111] of 0.639 per fΩ m². Another start ended 372 meV lower, with a largest moment of 0.21 μB and a conductance along [111] of 0.325 per fΩ m². We then relaxed it once more, from that other start, with the final run's settings, and with each stage taking the last one's density. It then lay 378 meV below the first of those two states. The results are all at this last structure, where the other methods start from its moments, and take a start from larger ones only if it ends over 3 meV lower. Another magnetic order may be lower still.", "tests": "Our sums gave free electrons' exact conductance within 1% in one, two and three dimensions, but they can miscount at a node or a small gap, usually upwards, unless the mesh there is very fine. Several metals' bulk conductances are within about 1% of those that a second code, our DFT code, gave by another method, and CoSi's and CuAl2's within 3%. A finer mesh moved most tested bulks' by at most about 1%. In six wires, of Cu, Ru, Mo, NiAl, CoSi and NbAs, a cutoff of 600 eV, 5 Å more vacuum or denser k-points in the self-consistent run moved r²SCAN's conductance by at most 1.3%, its excess energy by 0.2% and its work function by 0.09 eV (2%). Two other settings matter more. ", "lab_check": "The conductance hasn't been checked against measurements. The work functions missed our check, on 24 clean faces of ten elements, in films of 1.5 nm or more, against Derry, Kern and Worth's recommended values (as arXiv:1902.07811 quotes them). On average r²SCAN's were 0.28 eV (5.9%) off, PBEsol's 0.20 eV (4.2%) and RPBE's 0.41 eV (8.7%), mostly too low, where our mark was 5%. Their changes between faces were 38 to 43% off, against a mark of 35%, though about 89% had the right sign.", "doubts": ["Some of these results are doubtful; see the notes after them."], "results": {"r²SCAN": {"ballistic_conductance_along": {"[111]": {"in_quanta_of_2e2_over_h": 0.5, "per_area_of_the_cross_section_per_fOhm_m2": 0.214, "the_bulk's_per_fOhm_m2": 1.32, "over_the_bulk's": 0.162, "quanta_with_the_chemical_potential_shifted_by_eV": {"-0.2": 0.921, "-0.1": 0.745, "+0.1": 0.939, "+0.2": 0.857}, "percent_in_the_up_spin": 70, "conductivity_over_the_bulk's_if_all_states_had_one_lifetime": 0.0406}}, "density_of_states_at_the_chemical_potential_per_eV_and_atom_of_the_conductor": 0.306, "the_bulk's_density_of_states": 0.409, "work_function_eV": 3.21, "excess_energy_eV_per_atom": 1.493, "excess_energy_per_nominal_surface_J_m2": 3.03, "moments_in_the_atoms'_spheres_muB": {"least": -0.12, "most": 0.23, "sum": 0.33}}, "PBEsol": {"lengths_scaled_by": 0.9933, "ballistic_conductance_along": {"[111]": {"in_quanta_of_2e2_over_h": 0.935, "per_area_of_the_cross_section_per_fOhm_m2": 0.405, "the_bulk's_per_fOhm_m2": 1.33, "over_the_bulk's": 0.304, "quanta_with_the_chemical_potential_shifted_by_eV": {"-0.2": 1.43, "-0.1": 1.25, "+0.1": 1.12, "+0.2": 0.413}, "percent_in_the_up_spin": 54, "conductivity_over_the_bulk's_if_all_states_had_one_lifetime": 0.069}}, "density_of_states_at_the_chemical_potential_per_eV_and_atom_of_the_conductor": 0.585, "the_bulk's_density_of_states": 0.404, "work_function_eV": 3.16, "excess_energy_eV_per_atom": 1.522, "excess_energy_per_nominal_surface_J_m2": 3.13, "moments_in_the_atoms'_spheres_muB": {"least": -0.11, "most": 0.15, "sum": 0.22}, "another_state_of_the_spins": {"from": "the relaxation's own state, so the values above are from larger starting moments", "the_cell's_energy_over_the_state_above_eV": 0.031, "moments_muB": {"least": -0.03, "most": 0.1, "sum": 0.23}, "conductance_per_area_per_fOhm_m2": {"[111]": 0.391}}}, "RPBE": {"lengths_scaled_by": 1.0095, "ballistic_conductance_along": {"[111]": {"in_quanta_of_2e2_over_h": 0.926, "per_area_of_the_cross_section_per_fOhm_m2": 0.388, "the_bulk's_per_fOhm_m2": 1.29, "over_the_bulk's": 0.301, "quanta_with_the_chemical_potential_shifted_by_eV": {"-0.2": 1.28, "-0.1": 1.14, "+0.1": 1.01, "+0.2": 0.507}, "percent_in_the_up_spin": 53, "conductivity_over_the_bulk's_if_all_states_had_one_lifetime": 0.0789}}, "density_of_states_at_the_chemical_potential_per_eV_and_atom_of_the_conductor": 0.524, "the_bulk's_density_of_states": 0.44, "work_function_eV": 3.13, "excess_energy_eV_per_atom": 1.216, "excess_energy_per_nominal_surface_J_m2": 2.42, "moments_in_the_atoms'_spheres_muB": {"least": -0.12, "most": 0.17, "sum": 0.22}}}, "agreement_on_the_conductance_per_area": {"[111]": {"range_across_methods_as_percent_of_their_mean": 57, "it_is": "below the bulk's in every method"}}, "inside_the_wire": {"about": "In r²SCAN. The shares of the conductance along [111] weigh each state by its projections on the atoms' spheres, which favour d orbitals.", "a_bond_joins_atoms_of_the_ideal_cut_within_A": 2.54, "percent_of_the_bulk's_bonds_lost": 43, "mean_change_in_a_bond's_length_percent": -6.8, "widest_distance_across_between_nuclei_A": 3.2, "percent_of_atoms_that_lost_a_bond": 86, "percent_of_the_conductance_on_those": 90}, "structure_in_r²SCAN": {"repeat_A": [[7.3346, 0.0, 0.0]], "currents'_directions": {"[111]": [1.0, 0.0, 0.0]}, "atoms_A": [["Ti", 0.0, 3.625, 6.28], ["N", 3.667, 3.625, 6.279], ["Ti", 4.973, 4.615, 5.044], ["Ti", 2.353, 3.062, 7.759], ["N", 1.346, 4.262, 4.826], ["N", 5.996, 2.686, 7.555], ["Ti", 2.361, 5.186, 6.029], ["Ti", 2.362, 2.637, 5.043], ["Ti", 4.982, 4.187, 7.76], ["Ti", 4.973, 2.064, 6.028], ["N", 5.974, 5.2, 6.459], ["N", 5.988, 2.99, 4.826], ["N", 1.339, 4.562, 7.556], ["N", 1.361, 2.05, 6.458]], "their_moments_muB": [0.01, 0.0, 0.23, -0.12, 0.0, 0.0, 0.06, 0.23, -0.12, 0.06, -0.01, 0.0, 0.0, -0.01]}, "notes_on_the_results": {"doubts": ["It has moments in r²SCAN, unlike the bulk in these runs. r²SCAN tends to overestimate a metal's moments, so they may be too large or spurious.", "In r²SCAN two starts ended in different states of the spins, and this is the lowest that we found.", "In r²SCAN the conductance changes by over half within 0.1 eV of the chemical potential, so a small error in the levels would move it much.", "In PBEsol two starts ended in different states of the spins. "]}, "run_times": ["r²SCAN relaxation of a bulk crystal, in VASP, 2 runs (2 atoms): 19 to 41 s each on 16 vCPUs (AMD EPYC).", "r²SCAN bands of a bulk crystal, in VASP (2 atoms): 343 s on 16 vCPUs (Intel Xeon).", "PBEsol relaxation of a bulk crystal, in VASP, 2 runs (2 atoms): 12 to 13 s each on 16 vCPUs (AMD EPYC, Intel Xeon).", "PBEsol bands of a bulk crystal, in VASP (2 atoms): 87 s on 16 vCPUs (Intel Xeon).", "RPBE relaxation of a bulk crystal, in VASP, 2 runs (2 atoms): 11 to 15 s each on 16 vCPUs (AMD EPYC, Intel Xeon).", "RPBE bands of a bulk crystal, in VASP (2 atoms): 105 s on 16 vCPUs (Intel Xeon).", "PBEsol relaxation of a wire, in VASP, 2 runs (14 atoms): 120 to 258 s each on 32 vCPUs (AMD EPYC, Intel Xeon).", "r²SCAN relaxation of a wire, in VASP, 2 runs (14 atoms): 123 to 357 s each on 32 vCPUs (AMD EPYC).", "r²SCAN single point of a wire, in VASP, 4 runs (14 atoms): 115 to 1,185 s each on 32 vCPUs (AMD EPYC, Intel Xeon).", "r²SCAN relaxation of a wire, in VASP, which ended unfinished, 5 runs (14 atoms): 393 to 533 s each on 32 vCPUs (AMD EPYC, Intel Xeon).", "r²SCAN bands of a wire, in VASP, 2 runs (14 atoms): 567 to 1,303 s each on 32 vCPUs (AMD EPYC, Intel Xeon).", "r²SCAN single point of a bulk crystal, in VASP (2 atoms): 103 s on 16 vCPUs (Intel Xeon).", "PBEsol bands of a wire, in VASP, 3 runs (14 atoms): 299 to 716 s each on 32 vCPUs (AMD EPYC, Intel Xeon).", "PBEsol single point of a bulk crystal, in VASP (2 atoms): 300 s on 16 vCPUs (AMD EPYC).", "RPBE bands of a wire, in VASP, 2 runs (14 atoms): 304 to 573 s each on 32 vCPUs (AMD EPYC, Intel Xeon).", "RPBE single point of a bulk crystal, in VASP (2 atoms): 52 s on 16 vCPUs (Intel Xeon).", "r²SCAN relaxation and then bands of a wire, in VASP (14 atoms): 2,017 s on 32 vCPUs (Intel Xeon).", "PBEsol single point of a wire, in VASP (14 atoms): 274 s on 32 vCPUs (Intel Xeon).", "RPBE single point of a wire, in VASP (14 atoms): 334 s on 32 vCPUs (AMD EPYC)."]}